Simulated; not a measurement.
{"formula": "Ti6FeCo5", "space_group": "Cmmm", "property": "Bader charges", "method": {"name": "r²SCAN, with Bader's analysis of the density", "program": "our DFT code", "known_error": "In our tests on over 100 crystals, our DFT code's and VASP's mean charges of an element differed by 0.01 e in the median, and by about 0.3 e at most, in perchlorates, where our DFT code's match a calculation with all the electrons."}, "notes": ["A Bader charge is not an oxidation state: in a salt it's usually smaller, and in an alloy it also counts how the atoms share the space.", "Our own script averages the atoms' charges, and gives any maximum of the density on a bond between two like atoms of a non-metal or metalloid to those atoms.", "Electrons between the atoms, as in an electride, count as an atom's unless the density has a maximum there.", "The remaining notes are on the crystal's structure and ground state.", "r²SCAN can give a metal moments that are too large, or that the real one lacks, and can choose the wrong order."], "values": {"mean_charges_e": {"Ti": 1.31, "Fe": -1.31, "Co": -1.31}, "mean_basin_volumes_Å3": {"Ti": 9.9, "Fe": 16.8, "Co": 16.7}}, "structure": {"cell": {"a": 4.222, "b": 12.668, "c": 5.973}, "sites": [["Ti", "4k", 0, 0, 0.2477], ["Ti", "8n", 0, 0.3344, 0.249], ["Fe", "2b", 0.5, 0, 0], ["Co", "2c", 0.5, 0, 0.5], ["Co", "4i", 0, 0.1673, 0], ["Co", "4j", 0, 0.1666, 0.5]], "relaxed_in": "r²SCAN", "starting_structure": "a calculated one from the Alexandria database"}, "ground_state": {"method": "r²SCAN", "program": "our DFT code", "energy_above_hull_meV_per_atom": 0, "magnetic_order": "ferromagnetic"}, "run_times": {"this_property": ["Our DFT code, r²SCAN single point with Bader charges (12 atoms, 540 k-points, spin-polarised): 2.1 min on 16 vCPUs (Intel Xeon)."]}}